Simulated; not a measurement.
{"formula": "TcBr3Cl", "space_group": "Cc", "property": "band gap", "method": {"name": "HSE06, without phonons or spin–orbit coupling", "program": "dft", "known_error": "In our one test on a magnet of a 4d or 5d metal HSE06's gap was about 2 eV wider than the measured one, and in 44 magnetic insulators of 3d metals it missed by 0.7 eV on average."}, "notes": ["Whether the gap is direct is judged in the zone of the magnetic cell, which is twice as large as the crystal's primitive cell and folds its bands.", "The remaining notes are on the crystal's structure and ground state.", "r²SCAN+rVV10 can choose the wrong magnetic order, or give one to a crystal that really has none."], "structure": {"cell": {"a": 7.279, "b": 14.551, "c": 6.308, "beta": 123.35}, "sites": [["Tc", "4a", 0, 0.0723, 0], ["Br", "4a", 0.2329, 0.061, 0.4792], ["Br", "4a", 0.2456, 0.1828, 1.0013], ["Br", "4a", 0.2637, 0.4404, 0.0209], ["Cl", "4a", 0.2705, 0.3222, 0.4973]], "relaxed_in": "r²SCAN+rVV10", "starting_structure": "a calculated one from the Alexandria database"}, "values": {"band_gap_eV": 2.4, "gap_type": "indirect, but nearly direct", "least_direct_gap_eV": 2.41}, "ground_state": {"method": "r²SCAN+rVV10", "program": "dft", "energy_above_hull_meV_per_atom": 5, "band_gap_eV": 1.46, "magnetic_order": "antiferromagnetic"}, "run_times": {"this_property": ["HSE06 single point with band energies (20 atoms, 18 k-points, bands at 10 k-points, spin-polarised): 89 s on 32 vCPUs (Intel Xeon)."]}}